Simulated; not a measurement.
{"material": "amorphous Y₀.₉Hf₀.₁O₁.₁₃N₀.₂₈ on GaN", "family": "amorphous insulators on GaN and silicon carbide", "design": {"channel": "GaN", "host": "Y", "guest": "Hf", "share": 0.1, "nitrogen": 0.2}, "what": "one cell of amorphous Y₀.₉Hf₀.₁O₁.₁₃N₀.₂₈", "formula": "Hf4Y37N11O47", "method": "Quenched from the melt with the learned potential PET-MAD, which also gave the vibrations, and relaxed with its cell in r²SCAN (our DFT code). The gap with vibrations is from one snapshot, so its difference from the gap at rest is noisy. A gap is at Γ. It passes over one filled level for every 20 anions, and up to as many empty ones that are spread over fewer than ten atoms. The optical permittivity is from r²SCAN in VASP.", "check_against_measurements": {"summary": "Barriers for holes were compared with 18 photoemission values from three groups, mostly of simple oxides on GaN. A change of insulator within one group's values was 0.63 eV off, against 1.03 eV for predicting no change, but among the metal oxides alone it was hardly better than predicting no change. Barriers for electrons failed the same check (1.6 eV off, no better than no change), and oxynitrides, the interface's own dipole and the other properties are unchecked.", "properties": {"barrier for holes": {"bar": "missed, with an error in a change of 0.63 eV, where 0.5 was allowed and predicting no change gives 1.03", "least_change_taken_as_resolved": "0.65 eV"}}, "failed": {"barrier for electrons": "an error in a change of 1.63 eV, against a bar of 0.50 and 1.60 for predicting no change"}}, "known_limit": "Against 12 measured cases on GaN and SiC, ten of this method's conduction edges were within about 0.8 eV, as often high as low. MgO's was about 3 eV too low, and that of an oxide of Al and Ti 1.5 eV too high. So a change in the barrier for electrons between insulators was no better than predicting none.", "caveats": ["By our own rule, a cell is partly crystallised if its cations' strongest Bragg peak is over half a perfect crystal's. Glassy ones have 0.15 to 0.4 of it, and some lie between.", "The hybrid's gaps of these glasses can miss those of real films by about 2 eV either way. Silica's is 9.9 eV against a measured 8.9 (Afanas'ev and Stesmans, 2000), and MgO's barriers on GaN are 2.3 eV for holes and 0.1 for electrons, against a measured 1.2 and 2.8 (Supardan and colleagues, 2019)."], "quench_ps": 13.8, "partly_crystallised": false, "density_g_cm3": 5.177, "optical_permittivity_zz": 4.204, "gap_ev": {"r2scan": 2.717, "hse06": 3.506, "dielectric_dependent_pbe0": 4.138, "dielectric_dependent_pbe0_with_vibrations": 4.279}, "cations": {"Hf": {"anions_around": 5.25, "median_bond_angstrom": 2.095}, "Y": {"anions_around": 5.784, "median_bond_angstrom": 2.281}}, "largest_force_left_ev_angstrom": 0.043, "structure_from_learned_potential": {"lattice_angstrom": [[11.656, 0.0, 0.0], [0.0, 11.656, 0.0], [0.0, 0.0, 11.656]], "sites_fractional": [["O", 0.8878, 0.0634, 0.7394], ["Y", 0.8176, 0.9689, 0.3358], ["Y", 0.0573, 0.895, 0.1517], ["Y", 0.4342, 0.136, 0.3069], ["O", 0.1478, 0.5136, 0.6296], ["O", 0.3184, 0.2362, 0.0852], ["O", 0.6912, 0.8436, 0.4097], ["Y", 0.7454, 0.6471, 0.4322], ["Y", 0.9865, 0.6164, 0.7016], ["Y", 0.5644, 0.4807, 0.2982], ["O", 0.0357, 0.8393, 0.9744], ["N", 0.6659, 0.635, 0.2017], ["Y", 0.6036, 0.952, 0.5564], ["Y", 0.2115, 0.9124, 0.8924], ["O", 0.0763, 0.1945, 0.0051], ["O", 0.4139, 0.7229, 0.1705], ["O", 0.8924, 0.7681, 0.7609], ["O", 0.4771, 0.5321, 0.9889], ["Y", 0.5724, 0.694, 0.0343], ["N", 0.0278, 0.0757, 0.2183], ["Y", 0.8738, 0.8941, 0.8948], ["Hf", 0.7213, 0.7072, 0.7855], ["O", 0.3885, 0.4706, 0.2331], ["O", 0.3678, 0.2652, 0.6244], ["N", 0.065, 0.7429, 0.5781], ["Y", 0.9125, 0.4849, 0.261], ["O", 0.247, 0.1532, 0.3017], ["Y", 0.6604, 0.0124, 0.0825], ["O", 0.1146, 0.0198, 0.7756], ["Y", 0.0726, 0.6456, 0.9912], ["N", 0.2214, 0.98, 0.0745], ["O", 0.6779, 0.8689, 0.7275], ["Y", 0.7491, 0.2579, 0.3329], ["O", 0.8932, 0.6714, 0.3251], ["O", 0.5613, 0.2849, 0.357], ["N", 0.7546, 0.7532, 0.9709], ["O", 0.1281, 0.7378, 0.2191], ["Y", 0.2827, 0.6275, 0.2433], ["O", 0.8134, 0.0533, 0.9761], ["Y", 0.2427, 0.6794, 0.6258], ["N", 0.1811, 0.0039, 0.5312], ["Y", 0.5154, 0.6384, 0.6128], ["Y", 0.2618, 0.1118, 0.6647], ["O", 0.7466, 0.2783, 0.6552], ["Y", 0.3412, 0.4173, 0.0589], ["O", 0.6022, 0.0937, 0.6802], ["Hf", 0.8144, 0.7093, 0.1368], ["O", 0.2374, 0.5727, 0.0414], ["O", 0.5871, 0.8577, 0.1352], ["Hf", 0.7419, 0.4591, 0.6608], ["O", 0.5479, 0.7001, 0.827], ["N", 0.924, 0.5783, 0.0949], ["Y", 0.7151, 0.155, 0.8286], ["N", 0.4446, 0.8304, 0.606], ["O", 0.0691, 0.4978, 0.3712], ["O", 0.1922, 0.7283, 0.8193], ["O", 0.1213, 0.2618, 0.6821], ["N", 0.7124, 0.6334, 0.619], ["O", 0.2684, 0.7074, 0.4257], ["Y", 0.0677, 0.6872, 0.3981], ["O", 0.5806, 0.0336, 0.9149], ["O", 0.8452, 0.3317, 0.1757], ["O", 0.3616, 0.3463, 0.8775], ["O", 0.5705, 0.4275, 0.6408], ["O", 0.907, 0.4776, 0.5989], ["Y", 0.3525, 0.6512, 0.8875], ["Y", 0.0202, 0.1826, 0.8254], ["Y", 0.048, 0.3914, 0.5278], ["Y", 0.4368, 0.1644, 0.9459], ["N", 0.3722, 0.5628, 0.7208], ["Y", 0.3937, 0.9105, 0.12], ["Y", 0.5444, 0.2358, 0.5706], ["O", 0.4574, 0.0725, 0.487], ["Y", 0.8595, 0.4512, 0.9538], ["O", 0.9491, 0.2447, 0.4477], ["Y", 0.9037, 0.1748, 0.0933], ["O", 0.4219, 0.9283, 0.3071], ["Y", 0.276, 0.3966, 0.7167], ["Y", 0.0855, 0.1085, 0.3957], ["O", 0.5471, 0.62, 0.42], ["Y", 0.5468, 0.7768, 0.3009], ["N", 0.7321, 0.5114, 0.8248], ["O", 0.0072, 0.5259, 0.8675], ["O", 0.7581, 0.1074, 0.2169], ["O", 0.3521, 0.0395, 0.8181], ["O", 0.4878, 0.0829, 0.1281], ["O", 0.8662, 0.8712, 0.1808], ["Y", 0.5026, 0.9041, 0.7989], ["O", 0.7164, 0.1012, 0.4528], ["O", 0.5889, 0.2717, 0.9056], ["O", 0.9377, 0.9963, 0.477], ["Y", 0.8463, 0.1445, 0.5747], ["Y", 0.3296, 0.901, 0.4672], ["Hf", 0.1829, 0.1369, 0.132], ["O", 0.8705, 0.2695, 0.9067], ["Y", 0.0289, 0.9209, 0.626], ["O", 0.3912, 0.8297, 0.9427], ["O", 0.7511, 0.4547, 0.3733], ["Y", 0.5374, 0.4364, 0.8378]]}, "structure_after_r2scan": {"lattice_angstrom": [[11.864, -0.171, 0.07], [-0.171, 11.509, 0.178], [0.07, 0.178, 11.54]], "sites_fractional": [["O", 0.8862, 0.069, 0.7375], ["Y", 0.8229, 0.9704, 0.3317], ["Y", 0.0562, 0.8883, 0.1534], ["Y", 0.4294, 0.1421, 0.2934], ["O", 0.1487, 0.515, 0.6405], ["O", 0.3277, 0.2273, 0.0942], ["O", 0.689, 0.8458, 0.4025], ["Y", 0.7416, 0.6491, 0.4254], ["Y", 0.986, 0.6162, 0.7075], ["Y", 0.56, 0.4817, 0.298], ["O", 0.0382, 0.8345, 0.977], ["N", 0.6632, 0.6369, 0.204], ["Y", 0.6015, 0.9566, 0.5455], ["Y", 0.2129, 0.9104, 0.8932], ["O", 0.0805, 0.1979, 0.0049], ["O", 0.4108, 0.7175, 0.1759], ["O", 0.8928, 0.7766, 0.757], ["O", 0.4781, 0.5293, 0.9954], ["Y", 0.5722, 0.6963, 0.0344], ["N", 0.0263, 0.0713, 0.22], ["Y", 0.8806, 0.8938, 0.9008], ["Hf", 0.723, 0.7115, 0.7787], ["O", 0.3847, 0.4629, 0.2418], ["O", 0.3652, 0.268, 0.6245], ["N", 0.0681, 0.7436, 0.5815], ["Y", 0.9164, 0.4836, 0.2688], ["O", 0.2445, 0.1481, 0.3014], ["Y", 0.661, 0.0128, 0.079], ["O", 0.1088, 0.0185, 0.7822], ["Y", 0.0773, 0.6412, 0.9998], ["N", 0.2215, 0.9772, 0.0768], ["O", 0.6715, 0.8679, 0.7094], ["Y", 0.7396, 0.2582, 0.3236], ["O", 0.8959, 0.6715, 0.3283], ["O", 0.5592, 0.2847, 0.3473], ["N", 0.7542, 0.754, 0.9689], ["O", 0.1298, 0.7296, 0.2137], ["Y", 0.2776, 0.6176, 0.2518], ["O", 0.8172, 0.0528, 0.9736], ["Y", 0.2439, 0.6837, 0.628], ["N", 0.1784, 0.0046, 0.5349], ["Y", 0.5168, 0.6426, 0.6152], ["Y", 0.254, 0.1139, 0.6676], ["O", 0.7438, 0.2751, 0.6503], ["Y", 0.3429, 0.4128, 0.0657], ["O", 0.5897, 0.0902, 0.6789], ["Hf", 0.8123, 0.7072, 0.1351], ["O", 0.2372, 0.5631, 0.047], ["O", 0.5806, 0.858, 0.1327], ["Hf", 0.7426, 0.4593, 0.6599], ["O", 0.5521, 0.6968, 0.8262], ["N", 0.9206, 0.5793, 0.0993], ["Y", 0.7158, 0.157, 0.8228], ["N", 0.4401, 0.8308, 0.6004], ["O", 0.0765, 0.5026, 0.3721], ["O", 0.1967, 0.7264, 0.8258], ["O", 0.123, 0.2628, 0.6827], ["N", 0.7141, 0.6343, 0.6143], ["O", 0.2644, 0.7111, 0.4251], ["Y", 0.0686, 0.691, 0.4012], ["O", 0.5836, 0.0325, 0.9104], ["O", 0.85, 0.3336, 0.1717], ["O", 0.3659, 0.3429, 0.8815], ["O", 0.5715, 0.4272, 0.6457], ["O", 0.9103, 0.477, 0.6031], ["Y", 0.3536, 0.6488, 0.8913], ["Y", 0.0175, 0.183, 0.8262], ["Y", 0.0526, 0.3953, 0.5349], ["Y", 0.4404, 0.1638, 0.9436], ["N", 0.3728, 0.5651, 0.7227], ["Y", 0.3931, 0.9063, 0.1191], ["Y", 0.5373, 0.2373, 0.5704], ["O", 0.4561, 0.0785, 0.4787], ["Y", 0.8565, 0.4506, 0.9604], ["O", 0.9605, 0.2501, 0.448], ["Y", 0.9062, 0.1751, 0.092], ["O", 0.4225, 0.9309, 0.3048], ["Y", 0.2786, 0.3964, 0.7212], ["Y", 0.0853, 0.1106, 0.3979], ["O", 0.5434, 0.6169, 0.4223], ["Y", 0.5398, 0.7773, 0.3035], ["N", 0.7359, 0.5121, 0.8237], ["O", 0.0061, 0.5263, 0.8759], ["O", 0.7595, 0.1069, 0.2117], ["O", 0.3507, 0.0401, 0.8172], ["O", 0.493, 0.0828, 0.1214], ["O", 0.866, 0.8707, 0.1757], ["Y", 0.5037, 0.9107, 0.7916], ["O", 0.7208, 0.1018, 0.4485], ["O", 0.5925, 0.2724, 0.902], ["O", 0.9358, 0.9958, 0.4789], ["Y", 0.8497, 0.1479, 0.5694], ["Y", 0.3284, 0.9114, 0.4664], ["Hf", 0.182, 0.133, 0.1314], ["O", 0.8726, 0.2705, 0.9068], ["Y", 0.0234, 0.9179, 0.6302], ["O", 0.394, 0.8287, 0.9411], ["O", 0.7489, 0.4518, 0.3713], ["Y", 0.5396, 0.4406, 0.84]]}, "run_times": ["r²SCAN and HSE06 on the channel's crystal in our DFT code (4 atoms): 11 s on 16 vCPUs (Intel Xeon).", "melt, quench and vibrations of the glass with PET-MAD, 6 runs (99 atoms): 1,020 to 1,263 s each on 4 vCPUs (Intel Xeon).", "r²SCAN relaxation of the glass in our DFT code, 6 runs (99 atoms): 107 to 675 s each on 16 vCPUs (AMD EPYC, Intel Xeon).", "levels of the glass in our DFT code, once with HSE06 and twice with dielectric-dependent PBE0, 6 runs (99 atoms): 338 to 445 s each on 16 vCPUs (AMD EPYC, Intel Xeon).", "melt and quench of the insulator on the channel with PET-MAD, 10 runs (282 atoms): 803 to 6,969 s each on 16 vCPUs (AMD EPYC, Intel Xeon).", "r²SCAN relaxation of the stack in our DFT code, 10 runs (372 atoms): 495 to 2,104 s each on 16 vCPUs (AMD EPYC, Intel Xeon)."]}